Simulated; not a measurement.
{"material": "amorphous Al₇₉Si₂₁ oxide", "family": "silicate glasses and oxynitrides", "design": {"base": "Al", "second": "Si", "second_percent": 21, "third": null, "third_percent": 0, "fourth": null, "fourth_percent": 0, "nitrogen": 0}, "nominal_atomic_percent": {"Al": 30.33, "O": 61.61, "Si": 8.06}, "method": "One cell of this glass, which learned potentials quenched from the melt and DFT then relaxed. One cell's values scatter about the glass's. Springs kept the hot anions from pairing. So fast a quench leaves more disorder than a real glass has, and the composition may really crystallise or unmix. VASP then calculated the cells in r²SCAN+rVV10 at one k-point, without spin. A cell counts as relaxed if no force is over 0.15 eV/Å. A learned potential proposes how the ions follow a strain or a field, and directions in which it slides are pinned. That can leave one cell's modulus a fifth too high. The moduli are Voigt's averages, an upper bound. Neighbours are counted within 1.32 times the cation's usual distance to its three nearest anions, and their means are over the cations. The mean bond length averages each kind of bond's median. The formation energy is from the elements' crystals and molecules, whose runs had their own cutoff and k-meshes, with no correction. The electrons' responses are plain r²SCAN's. The spectrum is of independent electrons on a finer mesh, with the empty bands raised by HSE06's shift. Tauc's line is fitted where α is 30,000 to 200,000 per cm, and no gap is given where it ends well below the cells' lowest transitions. The index is at 633 nm, from ε∞ in a finite field, with that spectrum's dispersion.", "check_against_measurements": {"summary": "Against measurements on dense films and bulk glasses of oxides and oxynitrides, this method's mean error, and its root-mean-square error in a change, were: density 1% low and 5% (45 cases); Young's modulus 18% low and 21% (29 cases); index 1% high and 3% (34 cases); dielectric constant κ 3% low and 37% (76 cases); Tauc gap 13% low and 23% (31 cases, and 1 with no value). Over amorphous materials of all sorts, they were 1% high and 2% for 50 bond lengths, and 1% high and 13% for 53 coordination numbers. No formation energy or thermal conductivity was compared.", "properties": {"density": {"bar": "met", "least_change_taken_as_resolved": "12%"}, "Young's modulus": {"bar": "missed, with an error in a change of 21% (23% among films), against a bar of 11% and 64% for predicting no change", "least_change_taken_as_resolved": "26%"}, "refractive index": {"bar": "missed, with an error in a change of 4.1% among films, against a bar of 3.5% and 19% for predicting no change", "least_change_taken_as_resolved": "7%"}, "dielectric constant κ": {"bar": "missed, with an error in a change of 37% (45% among films), against a bar of 15% and 90% for predicting no change", "least_change_taken_as_resolved": "45%"}, "Tauc gap": {"bar": "missed, with an error in a change of 23%, against a bar of 9% and 39% for predicting no change", "least_change_taken_as_resolved": "26%"}, "mean bond length": {"bar": "missed, with an error in a change of 2.7% among films, against a bar of 2% and 22% for predicting no change", "least_change_taken_as_resolved": "4%"}, "mean coordination number": {"bar": "missed, with an error in a change of 13% (15% among films), against a bar of 10% and 69% for predicting no change", "least_change_taken_as_resolved": "17%"}}}, "atoms_in_the_cell": {"Al": 30, "O": 61, "Si": 8}, "density_g_per_cm3": 3.064, "youngs_modulus_gpa": 128.106, "mean_coordination": 4.421, "mean_bond_length_angstrom": 1.778, "formation_energy_ev_per_atom": -3.13, "bulk_modulus_gpa": 108.905, "shear_modulus_gpa": 49.122, "failures": [], "structure_from_the_learned_potential": {"cubic_cell_side_angstrom": 10.296, "positions_angstrom": {"Al": [[0.908, 4.834, 5.317], [0.189, 2.784, 0.354], [5.103, 2.023, 9.902], [8.888, 10.076, 0.592], [9.585, 6.751, 0.364], [2.914, 9.387, 4.633], [9.383, 1.567, 8.494], [9.639, 6.141, 7.783], [6.922, 3.91, 3.58], [1.135, 0.033, 2.599], [4.488, 0.969, 6.581], [7.978, 3.862, 0.398], [6.376, 6.539, 10.256], [1.574, 0.236, 7.253], [0.612, 8.014, 5.771], [4.035, 4.045, 5.069], [4.637, 1.756, 4.118], [9.654, 4.974, 2.655], [4.683, 7.524, 2.777], [7.551, 6.876, 3.972], [7.666, 1.437, 5.601], [8.348, 3.79, 6.485], [2.735, 2.847, 8.408], [1.555, 2.753, 3.579], [3.208, 2.362, 1.472], [3.387, 8.703, 8.502], [9.208, 9.095, 8.292], [1.486, 7.118, 3.13], [6.472, 10.07, 8.158], [1.776, 0.738, 10.054]], "O": [[9.568, 4.056, 1.23], [4.589, 9.684, 7.572], [5.62, 0.287, 9.728], [4.05, 5.58, 5.841], [8.4, 0.233, 4.617], [5.694, 7.338, 6.666], [0.334, 6.035, 9.274], [8.779, 2.157, 6.92], [2.322, 0.459, 1.395], [4.641, 3.052, 8.332], [4.091, 0.283, 4.925], [3.297, 2.355, 3.23], [4.67, 2.547, 5.699], [1.861, 9.254, 6.042], [9.941, 8.45, 4.448], [7.764, 3.168, 4.939], [6.885, 4.247, 7.283], [5.091, 9.056, 2.013], [2.629, 6.087, 0.127], [9.406, 8.444, 10.064], [0.122, 6.527, 2.036], [8.197, 0.212, 9.074], [10.174, 0.153, 7.606], [8.041, 5.336, 3.292], [7.599, 8.832, 7.413], [6.571, 8.276, 10.152], [4.013, 8.486, 10.07], [6.276, 1.43, 3.648], [10.098, 7.77, 7.293], [1.071, 1.111, 3.946], [3.282, 1.916, 9.944], [7.972, 6.459, 8.171], [8.011, 6.778, 5.635], [9.01, 2.98, 9.524], [2.259, 3.77, 5.069], [2.283, 4.549, 8.21], [3.923, 7.952, 4.585], [1.447, 2.884, 1.649], [10.244, 0.9, 0.238], [7.519, 0.518, 1.405], [5.243, 4.105, 3.786], [0.223, 4.1, 3.856], [2.05, 9.829, 8.812], [5.112, 1.76, 1.384], [1.217, 6.538, 4.873], [9.745, 9.771, 2.274], [5.165, 6.367, 1.345], [6.471, 3.303, 9.814], [7.973, 5.793, 0.395], [5.477, 5.595, 9.089], [7.779, 8.324, 3.102], [1.084, 2.268, 9.034], [5.795, 6.736, 4.03], [9.869, 4.844, 6.582], [7.288, 3.107, 1.988], [3.847, 4.032, 1.137], [3.095, 6.428, 2.581], [6.367, 0.933, 6.781], [2.779, 1.515, 7.156], [1.949, 8.831, 3.236], [2.545, 7.205, 8.031]], "Si": [[5.305, 9.174, 0.397], [6.583, 1.591, 2.076], [8.888, 9.367, 3.653], [2.074, 5.959, 8.926], [7.277, 7.294, 6.96], [3.69, 5.581, 1.227], [5.862, 4.157, 8.496], [4.83, 6.861, 5.395]]}}, "structure_relaxed_by_dft": {"cubic_cell_side_angstrom": 10.289, "positions_angstrom": {"Al": [[0.909, 4.831, 5.317], [0.189, 2.785, 0.347], [5.1, 2.027, 9.895], [8.889, 10.073, 0.59], [9.579, 6.752, 0.369], [2.909, 9.37, 4.638], [9.361, 1.566, 8.471], [9.633, 6.13, 7.788], [6.912, 3.923, 3.567], [1.14, 0.039, 2.595], [4.487, 0.971, 6.581], [7.976, 3.861, 0.399], [6.378, 6.534, 10.253], [1.57, 0.235, 7.25], [0.601, 8.007, 5.769], [4.032, 4.039, 5.056], [4.629, 1.736, 4.113], [9.645, 4.975, 2.652], [4.681, 7.525, 2.787], [7.544, 6.876, 3.963], [7.641, 1.443, 5.569], [8.345, 3.785, 6.468], [2.732, 2.846, 8.393], [1.55, 2.759, 3.573], [3.209, 2.352, 1.473], [3.389, 8.697, 8.497], [9.205, 9.087, 8.292], [1.486, 7.115, 3.13], [6.467, 10.07, 8.15], [1.779, 0.747, 10.049]], "O": [[9.566, 4.047, 1.231], [4.589, 9.685, 7.578], [5.623, 0.289, 9.726], [4.062, 5.557, 5.857], [8.393, 0.236, 4.6], [5.682, 7.335, 6.681], [0.336, 6.03, 9.278], [8.767, 2.149, 6.895], [2.337, 0.464, 1.396], [4.639, 3.049, 8.324], [4.089, 0.27, 4.925], [3.294, 2.35, 3.233], [4.667, 2.542, 5.686], [1.848, 9.246, 6.039], [9.922, 8.434, 4.447], [7.755, 3.175, 4.92], [6.887, 4.244, 7.275], [5.088, 9.061, 2.02], [2.633, 6.08, 0.138], [9.405, 8.441, 10.058], [0.124, 6.525, 2.036], [8.194, 0.215, 9.074], [10.166, 0.153, 7.607], [8.032, 5.339, 3.277], [7.595, 8.825, 7.421], [6.57, 8.27, 10.148], [4.007, 8.486, 10.071], [6.276, 1.43, 3.657], [10.086, 7.76, 7.293], [1.057, 1.119, 3.938], [3.283, 1.919, 9.934], [7.967, 6.452, 8.174], [7.996, 6.772, 5.628], [9.0, 2.976, 9.509], [2.258, 3.77, 5.056], [2.279, 4.546, 8.208], [3.903, 7.931, 4.594], [1.452, 2.888, 1.643], [10.247, 0.904, 0.248], [7.521, 0.513, 1.409], [5.234, 4.12, 3.772], [0.221, 4.102, 3.852], [2.055, 9.826, 8.809], [5.109, 1.751, 1.387], [1.218, 6.535, 4.874], [9.748, 9.761, 2.265], [5.168, 6.37, 1.351], [6.467, 3.305, 9.808], [7.972, 5.788, 0.397], [5.47, 5.597, 9.086], [7.776, 8.316, 3.075], [1.084, 2.266, 9.022], [5.791, 6.745, 4.036], [9.865, 4.837, 6.581], [7.28, 3.107, 1.984], [3.858, 4.02, 1.138], [3.094, 6.423, 2.588], [6.365, 0.931, 6.766], [2.776, 1.511, 7.145], [1.947, 8.829, 3.233], [2.545, 7.202, 8.034]], "Si": [[5.307, 9.173, 0.403], [6.583, 1.587, 2.079], [8.882, 9.36, 3.639], [2.072, 5.956, 8.932], [7.27, 7.287, 6.961], [3.698, 5.572, 1.24], [5.859, 4.159, 8.487], [4.825, 6.85, 5.404]]}}, "run_times": ["melt and quench on the learned potential PET-MAD-S 1.6, 3 runs (99 atoms): 6,150 to 8,168 s each on 4 vCPUs (AMD EPYC).", "r²SCAN+rVV10 relaxation in VASP, 6 runs (99 atoms): 148 to 350 s each on 16 vCPUs (AMD EPYC, Intel Xeon).", "r²SCAN response to a field in VASP, 4 runs (99 atoms): 335 to 929 s each on 16 vCPUs (AMD EPYC, Intel Xeon).", "r²SCAN+rVV10 force constants in VASP, 4 runs (99 atoms): 301 to 531 s each on 16 vCPUs (AMD EPYC, Intel Xeon).", "r²SCAN+rVV10 elastic constants in VASP, with no result: 936 s on 16 vCPUs (AMD EPYC).", "HSE06 levels in VASP, 4 runs (99 atoms): 76 to 157 s each on 16 vCPUs (AMD EPYC, Intel Xeon).", "r²SCAN optical spectrum in VASP, 4 runs (99 atoms): 220 to 509 s each on 16 vCPUs (AMD EPYC, Intel Xeon).", "melt and quench on the learned potential PET-MAD-S 1.6 (with VASP's single points, to correct its pressure), 3 runs (99 atoms): 5,787 to 6,847 s each on 4 vCPUs (AMD EPYC).", "r²SCAN+rVV10 elastic constants in VASP, 5 runs (99 atoms): 764 to 857 s each on 16 vCPUs (AMD EPYC)."]}